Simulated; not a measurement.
{"formula": "Mg3NiIr2", "space_group": "Cmmm", "property": "relaxed structure and formation energy", "method": {"name": "r²SCAN", "program": "our DFT code", "known_error": "On magnetic metals in our tests, it missed measured formation enthalpies by 0.08 eV per atom and volumes by 2% on average. Its competing phases and elements may have used any of our builds. Put on one zero, their energies agreed within 0.13 meV per atom in nine of ten, but about one magnetic run in fifty ended in another state."}, "notes": ["A learned potential took the relaxation's first steps, and DFT finished it. No distortion of lower symmetry was looked for, except any that an order of spins or orbitals brings, so the crystal may be unstable against one.", "The values with spin–orbit coupling rest on a further run, with no atom moved and the spins started along c. All the others leave it out. In our tests on six compounds, our DFT code and VASP differed by 0.01 eV per atom on average in the coupling's effect on the formation energy.", "The hull is built from a list of measured and predicted phases of these elements, in the same method. Most of those were relaxed by a learned potential and then loosely by DFT, which in a few left the potential's cell as it was.", "In our tests the cohesive energies of 22 transition metals missed by 0.4 eV per atom on average, and a compound carries its elements' errors in proportion.", "The states at the Fermi level are averaged over about 0.1 eV.", "A label such as Mg1 counts that element's sites, in the structure's order.", "The formation energy is relative to hcp Mg, ferromagnetic fcc Ni and fcc Ir.", "Our list of phases has no other structure of this formula, so none was compared."], "caution": "Some of these results are doubtful; see the notes after them.", "values": {"formation_energy_eV_per_atom": -0.263, "energy_above_hull_meV_per_atom": 81, "cohesive_energy_eV_per_atom": 4.27, "band_gap_eV": 0.0, "states_at_fermi_level_per_eV_per_atom": 0.37, "unenhanced_sommerfeld_coefficient_mJ_per_K2_per_mol_of_atoms": 0.87, "density_g_per_cm3": 9.86, "volume_Å3_per_atom": 14.48, "magnetic_order": "antiferromagnetic", "kind_of_order_is_decided_in_this_method": true, "net_moment_μB_per_formula_unit": 0.0, "formation_energy_with_spin_orbit_eV_per_atom": -0.243, "band_gap_with_spin_orbit_eV": 0.0, "states_at_fermi_level_with_spin_orbit_per_eV_per_atom": 0.42, "dimensions_of_bonding": 3, "is_polar": false, "nearest_neighbours_Å": {"Mg–Ir": 2.62, "Mg–Ni": 2.66}, "neighbours": {"Mg1": "4 Ir at 2.62 Å, 4 Ni at 2.66 Å and 6 Mg (4 at 3.05 and 2 at 3.13 Å)", "Mg2": "6 Ir (4 at 2.66 and 2 at 2.69 Å), 2 Ni at 2.67 Å and 6 Mg (2 at 3.03, 2 at 3.05 and 2 at 3.13 Å)", "Ni": "8 Mg (4 at 2.66 and 4 at 2.67 Å), 4 Ir at 3.01 Å and 2 Ni at 3.13 Å", "Ir": "8 Mg (2 at 2.62, 4 at 2.66 and 2 at 2.69 Å), 2 Ni at 3.01 Å and 4 Ir (2 at 3.11 and 2 at 3.13 Å)"}, "lowest_mixture_of_other_formulas": [{"formula": "MgIr", "space_group": "Cmce", "share_of_atoms": 0.444, "formation_energy_eV_per_atom": -0.401, "structure_is_from": "the Materials Project"}, {"formula": "Mg2Ni3Ir", "space_group": "P6_3/mmc", "share_of_atoms": 0.333, "formation_energy_eV_per_atom": -0.262, "structure_is_by_analogy": true}, {"formula": "Mg3Ir", "space_group": "P6_3cm", "share_of_atoms": 0.222, "formation_energy_eV_per_atom": -0.35, "structure_is_from": "the Materials Project"}], "energy_above_that_mixture_meV_per_atom": 81}, "structure": {"cell": {"a": 4.299, "b": 12.917, "c": 3.13}, "sites": [["Mg", "2a", 0, 0, 0], ["Mg", "4i", 0, 0.3329, 0], ["Ni", "2c", 0.5, 0, 0.5], ["Ir", "4j", 0, 0.1631, 0.5]], "relaxed_in": "r²SCAN", "before_relaxation": {"source": "a calculated one from the Alexandria database", "space_group": "Cmmm", "cell": {"a": 4.316, "b": 12.984, "c": 3.191}, "sites": [["Mg", "2a", 0, 0, 0], ["Mg", "4i", 0, 0.3327, 0], ["Ni", "2c", 0.5, 0, 0.5], ["Ir", "4j", 0, 0.1628, 0.5]]}}, "notes_on_the_results": {"notes": ["DFT often gives a metal weak moments that the real one lacks, so this one's may not be real."]}, "run_times": {"relaxation_and_ground_state": ["The learned potential PET-OMat, first guess at the structure, which DFT may not use (6 atoms): 8 s on 4 vCPUs (AMD EPYC).", "Our DFT code, r²SCAN single point, 7 runs: from 10 s (6 atoms, 384 k-points, light settings) to 46 s (12 atoms, 192 k-points, spin-polarised, light settings) on 4 vCPUs (Intel Xeon), summing to 3.3 min.", "Our DFT code, r²SCAN single point, 3 runs (12 atoms, spin-polarised): from 11 s (480 k-points) to 22 s (192 k-points, light settings) on 16 vCPUs, summing to 49 s.", "Our DFT code, r²SCAN relaxation, 3 runs (spin-polarised, 5 steps): from 12 s (6 atoms, 384 k-points) to 27 s (12 atoms, 480 k-points) on 16 vCPUs (Intel Xeon), summing to 65 s.", "Our DFT code, r²SCAN single point with band energies (12 atoms, 480 k-points, bands at 252 k-points, spin-polarised): 19 s on 16 vCPUs (AMD EPYC).", "Our DFT code, r²SCAN single point with density of states (12 atoms, 120 k-points, 960-point k-mesh for the density of states, spin-polarised): 10 s on 16 vCPUs (AMD EPYC).", "Our DFT code, r²SCAN+SOC single point with density of states (12 atoms, 120 k-points, 960-point k-mesh for the density of states): 53 s on 16 vCPUs (Intel Xeon).", "Together these used 66 vCPU-minutes."]}}